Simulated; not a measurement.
{"step": "AlHF2* → AlHF* + F*", "face": "NiAl(100)", "about": "Part of a network of reactions for the thermal atomic layer deposition of NiAl on itself. The slab was cut from the crystal at rev-vdW-DF2's lattice (a = 2.881 Å), and is 8.6 Å thick, with its lowest 57% of atoms held and Al outermost. In rev-vdW-DF2 its surface energy is 26% above that of the lowest face that was tried, (110), at chemical potentials midway between those of the film's equilibria with its two neighbouring solids. In rev-vdW-DF2's tests of this slab with Cl, CO and an adatom, a finer k-mesh than the energies' moved an energy of adsorption by up to 0.02 eV (1.4%), a wider cell (where the site was the same) by 0.007 eV (0.4%), and more held layers by 0.03 eV (1.9%), where the percentages are of those energies' mean size.", "method": "Plane-wave PAW DFT in our DFT code. rev-vdW-DF2 made the structures and vibrations, from starts that learned potentials proposed, and r²SCAN+rVV10, optB88-vdW and RPBE are single points on those structures. optB88-vdW is close kin to rev-vdW-DF2, so their agreement shows little, and RPBE has no dispersion, so it binds large fragments too weakly. A star marks what is adsorbed. Each fragment is alone in its cell on a clean face, where a film that grows is crowded and rough. Energies are electronic, with no zero-point energy unless they say so. The slab is Al48Ni36, with its lowest 48 atoms held, in a cell of 1.00 nm² by 25 Å, with a dipole correction. Its k-mesh is 2×2 shifted for structures and 3×3 shifted for energies, which are extrapolated from a Gaussian smearing of 0.2 eV. Each energy had a search for lower electronic states. rev-vdW-DF2's also tested for a magnet, and the other methods have spin only where it found one. Wavenumbers are with the slab held still, so by the reduced mass the stretch of a bond to one of its atoms is too low, by up to about half where that atom is much the lighter. Reactants and products are each at their lowest found, and apart, from runs that aren't among those timed here. Free molecules and solids were relaxed in rev-vdW-DF2 too, in cells and meshes of their own, and each method has one cutoff for them and the slab. Atoms count as bonded within 1.22 times the sum of their covalent radii plus 0.1 Å, and hollows of different stacking aren't told apart.", "search": "The learned potential PET-MAD began 18 scans and 40 guesses with the bonds half made, and refined the lowest, which it also tried at 24 other places. Another learned potential climbed from 32 copies of the lowest tops. DFT tried 3 of the lowest paths, and a lower one may exist. Moves between sites and conformers are taken to be faster than the step. One calculator jumped between all these structures, which is the likely cause of any warning on its trajectory's energy.", "known_errors": ["Against 15 barriers of small molecules on Ru, Rh, Ir and NiAl, derived from measurements (three are those of functionals that match molecular beams, one of them RPBE), the mean absolute error was 0.41 eV (46% of the mean size) in rev-vdW-DF2, 0.50 (55%) in r²SCAN+rVV10, 0.35 (39%) in optB88-vdW and 0.16 (18%) in RPBE. On average rev-vdW-DF2 put the 7 from the gas 0.56 eV (77%) too low, the 5 splittings on the surface 0.29 eV (31%) too low and the 3 recombinations 0.28 eV (22%) too high. In rev-vdW-DF2, 29 differences between them of over 0.2 eV (0.87 on average) were 58% off, and 86% had the right sign. So rev-vdW-DF2 missed our pass mark (0.2 eV and 25%, with differences under 50% off and 85% right in sign). RPBE met it. Trends between faces are barely tested. No measured case had a halogen, a precursor or a large ligand, or was on Mo or a silicide.", "In all 26 whole reactions that were checked against tabulated enthalpies (of metal halides, carbonyls and RuO₄), all four methods put the way from the gaseous precursor to the film too far uphill, by a mean 1.6 to 1.9 eV a molecule (47% to 57% of the mean size). Their spread doesn't show this error, and how it's shared among the steps is unknown.", "A random 162 steps were searched again on PET-MAD alone, about three times as hard and from another seed. In rev-vdW-DF2 its top was over 0.1 eV lower (about 14% of a typical barrier) in 24, and that much higher in 11. Only 10 of the lower ones were converged saddles that lead to the products, and those were at most 0.5 eV lower.", "As a test of the program alone, VASP made r²SCAN+rVV10 single points on the same structures for 1099 steps of smaller fragments without spin. Its barriers differed from our DFT code's by a mean 0.004 eV (0.6% of their mean size), and by at most 0.03."], "outcome": "The top is a saddle that was converged on DFT's forces, with a negative curvature along its mode. DFT relaxations from its two sides gave the structures before and after it. Those could stop at 0.05 eV/Å, so either may be a shelf and no true minimum.", "top_above_the_reactants_eV": {"rev-vdW-DF2": 0.47, "r²SCAN+rVV10": 0.58, "optB88-vdW": 0.44, "RPBE": 0.41, "range": "0.17 eV, 36% of their mean size (0.14 eV without RPBE)"}, "top_above_the_free_molecule_eV": {"rev-vdW-DF2": -2.04, "r²SCAN+rVV10": -2.31, "optB88-vdW": -2.13, "RPBE": -1.47, "range": "0.84 eV, 42% of their mean size (0.27 eV without RPBE)", "signs": "agree"}, "reaction_energy_eV": {"rev-vdW-DF2": -0.05, "r²SCAN+rVV10": 0.0, "optB88-vdW": -0.02, "RPBE": -0.31, "range": "0.31 eV, of values near zero (0.05 eV without RPBE)", "signs": "too near zero to tell"}, "rates": {"about": "By transition-state theory, at kT/h over the highest in free energy of the top and the two sides, with no tunnelling, diffusion or count of equivalent paths. Where two fragments meet, a constant is per site, and is to be multiplied by both coverages. The adsorbate's atoms vibrate harmonically on a rigid slab, with imaginary modes and those under 50 cm⁻¹ raised to that, which understates the entropy of what is loosely bound.", "°C": [200, 300, 400], "forward": {"rev-vdW-DF2_zero_point_change_to_the_top_eV": -0.03, "rev-vdW-DF2_prefactor_over_the_top_at_300_°C_per_s": "9.5e+12", "log10_rate_constant_per_s": {"rev-vdW-DF2": [8.2, 9.1, 9.7], "r²SCAN+rVV10": [7.1, 8.1, 8.9], "optB88-vdW": [8.5, 9.3, 9.9], "RPBE": [8.8, 9.6, 10.1], "range": [1.7, 1.5, 1.2], "range_without_RPBE": [1.4, 1.2, 1.0]}}, "backward": {"rev-vdW-DF2_zero_point_change_to_the_top_eV": -0.02, "rev-vdW-DF2_prefactor_over_the_top_at_300_°C_per_s": "9.3e+11", "log10_rate_constant_per_s": {"rev-vdW-DF2": [6.6, 7.5, 8.2], "r²SCAN+rVV10": [5.9, 7.0, 7.8], "optB88-vdW": [7.2, 8.0, 8.6], "RPBE": [4.4, 5.8, 6.7], "range": [2.8, 2.2, 1.9], "range_without_RPBE": [1.3, 1.0, 0.8]}}, "from_the_gas": {"about": "Of an ideal gas that is trapped at every collision, and then either leaves or takes this step, on 15 sites a nm².", "collisions_per_site_and_s_at_10_Pa": [9900.0, 9000.0, 8300.0], "log10_chance_per_collision": {"rev-vdW-DF2": [0.0, 0.0, 0.0], "r²SCAN+rVV10": [0.0, 0.0, 0.0], "optB88-vdW": [0.0, 0.0, 0.0], "RPBE": [0.0, 0.0, 0.0], "range": [0.0, 0.0, 0.0], "range_without_RPBE": [0.0, 0.0, 0.0]}}}, "in_rev-vdW-DF2": {"apart": {"AlHF2*": "Al to 4 Al; F to 1 Al (×2)", "AlHF*": "Al to 4 Al; H to 1 Al", "F*": "F to 1 Al"}, "along_the_path": {"before": {"eV_against_the_top_on_the_structures_mesh": -0.49, "parting_Al1–F3_Å": 1.88, "bonded": "Al to 4 Al; F to 1 Al (×2)"}, "top": {"eV_against_the_top_on_the_structures_mesh": 0.0, "parting_Al1–F3_Å": 3.35, "bonded": "Al to 2 Al; F to 1 Al (×2)"}, "after": {"eV_against_the_top_on_the_structures_mesh": -0.26, "parting_Al1–F3_Å": 4.54, "bonded": "Al to 4 Al; F to 1 Al (×2)"}}, "at_the_top": {"bonds_to_the_slab_Å": {"Al1–Al(s)": [2.52, 3.07], "F2–Al(s)": [1.86], "F3–Al(s)": [1.71]}, "own_bonds_Å": {"Al1–F2": 1.83, "Al1–H4": 1.59}, "bader_charge_e": -1.61, "bader_charges_e": {"Al1": 0.96, "F2": -0.96, "F3": -0.91, "H4": -0.69}, "work_function_eV": {"clean": 4.22, "with_it": 4.53}, "largest_move_of_a_slab_atom_Å": 0.12, "wavenumbers_cm-1": "58i 92 107 133 169 256 327 354 465 539 580 1871", "structure_Å": "Al1 0.00 0.00 2.35; F2 -1.05 -1.42 1.83; F3 1.33 -3.02 1.81; H4 -0.03 0.01 3.93; Al(s) -1.10 -1.64 -0.01; Al(s) 0.60 0.79 0.03; Al(s) 1.36 -3.23 0.12"}}, "notes": ["No barrier was sought between the gas and its adsorbed state."], "run_times": ["a search for a fragment's poses with the learned potential PET-MAD (88 atoms): 372 s on 16 vCPUs (Intel Xeon).", "a search for a step's saddles with the learned potential PET-MAD (88 atoms): 1,176 s on 16 vCPUs (Intel Xeon).", "rev-vdW-DF2 search for a saddle and its ends in our DFT code, with the learned potential PET-MAD choosing the steps (88 atoms): 1,008 s on 16 vCPUs (Intel Xeon).", "rev-vdW-DF2 relaxation of a slab in our DFT code (84 atoms): 53 s on 16 vCPUs (Intel Xeon).", "rev-vdW-DF2 single point on a slab in our DFT code, with a search for lower electronic states, 3 runs (84 to 88 atoms): 25 to 516 s each on 16 vCPUs (AMD EPYC, Intel Xeon).", "r²SCAN+rVV10 single point on a slab in our DFT code, with a search for lower electronic states, 2 runs (84 to 88 atoms): 214 to 420 s each on 16 vCPUs (Intel Xeon).", "optB88-vdW single point on a slab in our DFT code, with a search for lower electronic states, 2 runs (84 to 88 atoms): 37 to 67 s each on 16 vCPUs (AMD EPYC, Intel Xeon).", "RPBE single point on a slab in our DFT code, with a search for lower electronic states, 2 runs (84 to 88 atoms): 41 to 58 s each on 16 vCPUs (Intel Xeon).", "searches for saddles and their ends with a learned potential, and not DFT (88 atoms): 13 s on one shared H100.", "rev-vdW-DF2 force constants of an adsorbate by finite differences in our DFT code (88 atoms): 202 s on 16 vCPUs (AMD EPYC)."]}